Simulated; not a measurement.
{"defect": "a dangling bond on Ge, backed by three Ge", "passivant": "OH", "place": "1.0 Å into the Ge from interface 2, Ge(001) under SiO₂", "stack": "SiO₂ on Ge(001)", "series": ["one dangling bond's passivants (at H99, a dangling bond on Ge, backed by three Ge) in a stack of SiO₂ on Ge(001), by the passivant", "OH on the dangling bonds in a stack of SiO₂ on Ge(001)"], "model": "The clean cell has 201 atoms and is 11.4 × 11.4 Å in the plane. It repeats 17 Å of Ge and 12 Å of amorphous SiO₂, with no vacuum. In the plane the Ge has r²SCAN's lattice constant (a = 5.677 Å). The film is one small, fully bonded network of about 2.2 g/cm³, which stands in for the glass. The channel's atoms with one, two and three bonds to O number 2, 5 and 0 at interface 1, and 2, 6 and 0 at interface 2. The cell is one of 48 networks that were annealed by switching bonds under a model of springs, with four H atoms on chosen sorts of site. The learned potential PET-MAD relaxed the lowest, and r²SCAN chose among eight for a low energy, a clean gap, a small field in the channel and a usual density. The cell was aged until 47 anneals and pushes with PET-MAD proposed nothing that r²SCAN put 0.01 eV lower. r²SCAN then relaxed its atoms and its period. A real interface has many local structures, and this is only one.", "method": "Plane-wave PAW DFT in our DFT code, with waves that fade out about a cutoff of 510 eV and end at 561, the one k-point (¼, ¼, ¼) and 0.01 eV of Gaussian smearing. The meta-GGA r²SCAN and the screened hybrid HSE06 each relaxed all the atoms, at a fixed lattice. The learned potential PET-MAD, which knows no charge, relaxed 10 starts of the bare defect and 50 with the passivant, and proposed their forms. Rough neutral single points, and then the relaxed states' orbitals, suggested which charges could be stable with the Fermi level between about -1.6 and 2.5 eV on HSE06's scale below. No charge past ±4 was tried, nor past ±2 in a cell that differs from the clean one only by an O atom or an added H. r²SCAN relaxed the likeliest forms, and any that were built by rule, with the charge +1, 0 or −1 when bare and 0 with the passivant. In each charge that the passivated one held, it also relaxed any new form among the lowest two that another learned potential found from those forms and 32 or more distortions. For the passivated defect that search had two rounds, whose starts and forms are counted together, repeats included. The second had more and other distortions, and handed up to twice as many forms to r²SCAN. HSE06 relaxed the lowest of them, and further starts. Each charge's lowest state was then solved again with a free spin and a search for lower electronic states. A charge counts only if it stays at the defect, and its periodic images are removed by this study's own solution of Komsa and Pasquarello's model for layered dielectrics. The single points are only of the charges that HSE06 holds. So small a cell can't show a shallow level. A layer's band edges are calculated apart, in the same functional on a k-mesh, and lined up by the potential at its inner atoms. They are the bulk material's, and lack a thin layer's confinement, though a monolayer's are those of the lone sheet. A crystal's have r²SCAN's shift from spin–orbit coupling, which nothing else has, and a glass's lie in the tails of its bands. No energy has vibrations or temperature.", "known_errors": "Against 10 measured activation energies of H₂'s reaction with dangling bonds and of the H's loss, with zero-point terms, HSE06 was 0.35 eV off on average (16% of their size). That missed our marks, but beat predicting no change between like cases. The others' mean misses were: HISS 0.36 eV (17%), r²SCAN 0.39 eV (18%). At the Si and Ge of a channel, its barriers counted from H₂ in the gas were on average 0.33 eV too low (21%), and its energies to free an H atom 0.48 eV too high (18%). Some of the measured barriers count from H₂ dissolved in the oxide, which could move that first error by 0.1 eV (6%) either way. Those are all in Si, SiGe, SiC or SiO₂, and no other material's, passivant's or step's energy was checked. r²SCAN's anharmonic X–H stretches were on average 2.6% from 12 measured ones, some of them on free surfaces. That failed our check, as it did no better between like cases than predicting no change. Against 10 measured levels of dangling bonds at Si and SiC under SiO₂, HSE06 was 0.58 eV off on average (28% of the gap). That failed our check, as it did no better between like cases than predicting no change. On Si its +1/0 levels were on average 0.31 eV too low (28%), and its 0/−1 levels 0.13 eV too high (12%). On SiC those of a C adatom over a second-layer C, which may not be the measured centre, were 2.01 eV too high (62%). Against 46 measured levels of main-group defects in bulk crystals, placed in the middle of such stacks' channels, HSE06 gave a value for 43, and was 0.13 eV off on average (7% of the gap). That missed our marks, but beat predicting no change between like cases. Against 24 measured levels of transition metals placed likewise, HSE06 was 0.18 eV off on average (13% of the gap). That passed our check. Against 9 measured levels in insulators, which are less surely assigned, HSE06 gave a value for 7, and was 0.54 eV off on average (8% of the insulator's calculated gap), mostly too low. That missed our marks, but beat predicting no change between like cases. Against 36 measured valence offsets at insulators, HSE06 was 0.73 eV off on average (36% of their size), mostly too low. That missed our marks, but beat predicting no change between like cases. HSE06's isotropic hyperfine couplings were a median of 22% from 9 measured ones. That missed our marks, but beat predicting no change between like cases. A 4×4 k-mesh moved r²SCAN's formation energies of seven defects by up to 0.03 eV (about 1%) in a stack on Si that is 12 Å wide, and a Si vacancy's by 0.18 eV (about 5%) in one of 11 Å. The search for forms had one round unless the method says two, and it can miss a lower one, above all in a glass. After one round, a harder search put some charge over 0.1 eV lower in r²SCAN in 18 of 70 random defects, by 0.55 eV on average (19% of those formation energies) and up to 1.3. After two, a third round did so in 8 of 50 others, by 0.47 eV on average (23% of those formation energies) and up to 1.0. A state with fewer than two unpaired electrons had our DFT code's light search for lower electronic states, and its standard one lowered none of 180 such states. In 139 defects, VASP's r²SCAN levels on the same structures differed by 0.02 eV on average (0.8% of the first layer's HSE06 gap). In 73 cases drawn at random, a wider search from another seed found a passivated form over 0.1 eV lower in r²SCAN for 21, by up to 3.44 eV (74% of its binding energy). In 69 cases, VASP's r²SCAN binding energy on the same structures differed by 0.03 eV on average (0.5%).", "notes": ["The stack was built round an H atom at this site, so a larger passivant may have less room than one that was there as the insulator grew.", "In each charge the search preferred forms in which the passivant stays as a cap on that atom. One with other bonds can be lower.", "Bare: At a level outside the gap of Ge, one of the two charges would in time give its carrier to those bands. It stays at the defect here, since this thin cell's gap is wider or its own atoms hold it.", "With the passivant: No other charge was run, as no form had an orbital at the defect that could take one in that range. This cell can't show a shallow level.", "With the passivant: The defect may have further levels in its own layer's wider gap, since a charge whose orbital lies in the bands of Ge can't be kept on it here.", "With the passivant: In charge 0 it lies 0.2 Å into the amorphous SiO₂ from interface 2, Ge(001) under SiO₂."], "conventions": "Edges, levels and orbitals count from each functional's own valence edge of Ge, where that layer comes nearest to the bare defect. A built-in field makes that edge vary with depth, which moves any energy that changes the charge. A binding energy is what it takes to remove the passivant, and a reaction energy is negative where passivation gives energy off. An energy at an edge or at mid-gap has the Fermi level there in Ge, and each defect in its lowest held charge. Atoms keep their numbers in the clean stack, added ones follow those, and z runs across the layers. Each near atom is at its periodic image nearest the defect, so a bond may cross the cell's edge. An IAO charge is an atom's charge in our DFT code's intrinsic atomic orbitals.", "band_edges_eV": {"HSE06": {"Ge": {"valence": 0.0, "conduction": 0.67}, "amorphous SiO₂": {"valence": -3.76, "conduction": 3.71}}, "HISS": {"Ge": {"valence": 0.0, "conduction": 0.93}, "amorphous SiO₂": {"valence": -4.27, "conduction": 4.27}}, "TASK": {"Ge": {"valence": 0.0, "conduction": 0.73}, "amorphous SiO₂": {"valence": -3.4, "conduction": 5.09}}, "r²SCAN": {"Ge": {"valence": 0.0, "conduction": 0.26}, "amorphous SiO₂": {"valence": -3.08, "conduction": 3.28}}, "G₀W₀ from HSE06, in the bulk crystal, on HSE06's scale, with no like correction to the defect's levels": {"known_error": "G₀W₀'s edges aren't shown to be better than the hybrids'.", "Ge": {"valence": -0.51, "conduction": 0.27}}}, "binding_energy_eV": {"against a free OH radical": {"with both in charge 0": {"HSE06": 3.55, "HISS": 3.63, "r²SCAN": 3.62}, "at the valence edge": {"HSE06": 3.48, "HISS": 3.63, "r²SCAN": 3.36}, "at mid-gap": {"HSE06": 3.15, "HISS": 3.36, "r²SCAN": 3.22}, "at the conduction edge": {"HSE06": 2.82, "HISS": 2.9, "r²SCAN": 3.09}}}, "reaction_energy_at_mid-gap_eV": {"exchanging atoms with O₂ molecules and H₂ molecules": {"HSE06": -2.76, "HISS": -3.13, "r²SCAN": -2.77}, "from H₂O, giving off 1/2 H₂": {"HSE06": -0.14, "HISS": -0.38, "r²SCAN": -0.29}}, "effect on the gap of Ge": {"bare, it has the charge −1 across the gap, as a fixed charge or an ionised acceptor; with the passivant, it is neutral across the gap": ["HSE06", "r²SCAN"], "bare, it has a deep level in the gap; with the passivant, it is neutral across the gap": ["HISS"]}, "lowest_held_charges_as_the_Fermi_level_rises_through_that_gap": {"bare": {"HSE06": ["−1"], "HISS": ["0", "−1"], "TASK": ["−1"], "r²SCAN": ["−1"]}, "passivated": {"HSE06": ["0"], "HISS": ["0"], "r²SCAN": ["0"]}}, "charge_transition_levels_eV": {"bare": {"+1/0": {"HSE06": -0.45, "HISS": -0.37, "TASK": -0.73}, "0/−1": {"HSE06": -0.07, "HISS": 0.2, "TASK": -0.19, "r²SCAN": -0.26}}, "passivated": "No deep level was found."}, "agreement_of_the_functionals": {"spread_of_the_binding_energy_at_mid-gap": "0.21 eV, or 7% of HSE06's binding energy", "all_give_the_reaction_with_the_elements_one_sign": true, "all_give_one_effect_on_the_gap": false}, "bare_at_mid-gap_in_HSE06": [{"charge": "−1", "net_spin_moment_mu_B": 0, "atoms": [{"atom": "Ge2", "bonds_angstrom": {"Ge12": 2.531, "Ge13": 2.533, "Ge1": 2.551}, "bond_angles_degrees": [88.8, 91.6, 94.1], "iao_charge": -0.04, "iao_charge_in_the_clean_stack": 0.09}], "largest_move_of_a_host_atom_angstrom": {"within 5 Å": 0.5, "beyond": 0.03}, "localised_orbitals": [{"eV": -0.39, "spin": "both", "filling": 1.0, "share_on_the_near_atoms": 0.62, "largest_shares": {"Ge2": 0.26, "Ge12": 0.09, "Ge1": 0.06, "Ge17": 0.05}}], "included_correction_for_periodic_images_eV": 0.03}], "passivated_in_HSE06": [{"charge": "0", "net_spin_moment_mu_B": 0, "atoms": [{"atom": "O202", "bonds_angstrom": {"H203": 0.969, "Ge2": 1.753}, "bond_angles_degrees": [114.8], "iao_charge": -0.77}, {"atom": "H203", "bonds_angstrom": {"O202": 0.969}, "iao_charge": 0.39}, {"atom": "Ge2", "bonds_angstrom": {"O202": 1.753, "Ge12": 2.443, "Ge13": 2.463, "Ge1": 2.473}, "bond_angles_degrees": [101.5, 103.2, 105.6, 107.5, 113.4, 124.1], "iao_charge": 0.53, "iao_charge_in_the_clean_stack": 0.09}], "new_bonds_angstrom": {"Ge2–O202": 1.75, "O202–H203": 0.97}, "largest_move_of_a_host_atom_angstrom": {"within 5 Å": 0.07, "beyond": 0.03}, "included_correction_for_periodic_images_eV": 0.0, "near_atoms_angstrom": {"O202": [-0.26, 0.19, -0.43], "H203": [0.59, 0.01, -0.85], "Ge2": [-0.33, -0.21, 1.28], "O156": [2.22, -0.03, -1.56], "O165": [2.14, 2.27, -0.33], "Ge1": [-1.95, -2.07, 1.36], "Ge13": [1.55, -1.14, 2.56], "Ge12": [-1.22, 1.6, 2.66], "O191": [-2.18, -2.64, -0.32], "Si116": [2.75, 1.52, -1.63], "Si122": [3.09, -1.43, -1.66], "O187": [-1.79, 3.44, 0.01], "O148": [3.39, -2.02, -0.21], "Ge5": [2.79, -2.78, 1.27], "O178": [2.29, -2.46, -2.62], "Ge3": [-2.79, 2.92, 1.37], "O135": [2.33, 2.25, -3.03], "O162": [1.3, -0.74, -4.27], "Ge9": [-3.88, -1.15, 2.54], "Ge18": [0.3, -2.6, 4.08], "Ge17": [-2.6, 0.23, 4.11]}}], "hydrogen's_vibrations_in_r²SCAN": {"charge": "0", "stretches_with_only_that_bond's_atoms_moving_per_cm": [{"bond": "O202–H203", "length_angstrom": 0.972, "with_H": {"harmonic": 3571, "anharmonic_fundamental": 3321}, "with_D": {"harmonic": 2600, "anharmonic_fundamental": 2468}}]}, "higher_forms_with_the_passivant": {"charge 0": {"r²SCAN": [{"eV_higher": 0.08, "net_spin_moment_mu_B": 0, "new_bonds_angstrom": {"Ge2–O202": 1.76, "O202–H203": 0.97}}]}}, "run_times": ["r²SCAN relaxation in our DFT code, 14 runs (200 to 202 atoms): 65 to 487 s each on 16 vCPUs (AMD EPYC, AMD EPYC 9755, Intel Xeon, Intel Xeon 6975P-C).", "search of the defect's forms with the learned potential PET-MAD, 3 runs (200 to 202 atoms): 159 to 392 s each on 16 vCPUs (AMD EPYC, Intel Xeon).", "r²SCAN single point with a search for lower states in our DFT code, 4 runs (200 to 202 atoms): 143 to 627 s each on 16 vCPUs (AMD EPYC, Intel Xeon, Intel Xeon Platinum 8488C).", "r²SCAN rough single points on the proposed forms in our DFT code, 5 runs (200 to 202 atoms): 51 to 241 s each on 16 vCPUs (AMD EPYC, Intel Xeon).", "HSE06 relaxation in our DFT code, 3 runs (200 to 202 atoms): 404 to 650 s each on 16 vCPUs (AMD EPYC, Intel Xeon).", "HSE06 single point with a search for lower states in our DFT code (201 atoms): 45 s on one H200.", "HSE06 relaxation in our DFT code (200 atoms): 596 s on 32 vCPUs (Intel Xeon).", "HSE06 relaxation in our DFT code (200 atoms): 27 s on one H100.", "HSE06 single point with a search for lower states in our DFT code, 3 runs (200 atoms): 42 to 44 s each on one H100.", "HISS single point with a search for lower states in our DFT code, 3 runs (200 atoms): 1,222 to 2,052 s each on 32 vCPUs (Intel Xeon).", "HISS single point with a search for lower states in our DFT code (201 atoms): 64 s on one H200.", "TASK single point with a search for lower states in our DFT code, 4 runs (200 to 201 atoms): 155 to 1,086 s each on 16 vCPUs (AMD EPYC, Intel Xeon).", "relaxations with a learned potential, and not DFT, 2 runs (202 atoms): 6 to 10 s each on one shared H100.", "HSE06 single point with a search for lower states in our DFT code (202 atoms): 919 s on 32 vCPUs (AMD EPYC).", "HISS single point with a search for lower states in our DFT code (202 atoms): 56 s on one H100.", "r²SCAN displacements of hydrogen in our DFT code (202 atoms): 294 s on 16 vCPUs (AMD EPYC)."]}